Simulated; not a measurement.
{"formula": "Pd8Cu2Si", "space_group": "C2/m", "property": "optical response and colour of a metal", "method": {"name": "r²SCAN", "program": "dft", "known_error": "In our tests on 21 metals, its reflectance near 633 nm missed the measured one by 4 percentage points in the median, but by 19 to 28 in copper, TiN and AuAl₂, and in an earlier test by 38 in VN."}, "notes": ["The spectrum is that of independent particles, without local fields or spin–orbit coupling. The free electrons' damping isn't calculated, but taken as 0.1 eV. The transitions between bands are smeared by 0.1 eV, and their lifetimes, which would smooth peaks and dips, are left out.", "A reflectance is a flat surface's at normal incidence, and the colour is that of its mirror reflection in daylight. They and ε are means over polarisations. The film is free-standing and has that mean ε, and the sunlight is AM1.5G. The sphere is far smaller than the wavelength, and a value for a range is a mean over photon energy.", "The lowest plasmon is taken as the first energy at which ε₁ rises through zero with an ε₂ under 2, or under 5 if that zero is sharp."], "structure": {"cell": {"a": 13.945, "b": 4.342, "c": 5.605, "beta": 110.54}, "sites": [["Pd", "4i", 0.1182, 0, 0.4165], ["Pd", "4i", 0.1509, 0, 0.9174], ["Pd", "4i", 0.3168, 0, 0.779], ["Pd", "4i", 0.4859, 0, 0.2407], ["Cu", "4i", 0.3107, 0, 0.3172], ["Si", "2a", 0, 0, 0]], "relaxed_in": "r²SCAN", "starting_structure": "a calculated one from the Alexandria database"}, "values": {"unscreened_plasma_energy_of_free_electrons_eV": 3.74, "least_unscreened_plasma_energy_over_polarisations_eV": 2.93, "polarisation_of_plasmon_and_onset": "in the direction in which the crystal conducts best", "lowest_plasmon_eV": null, "interband_onset_eV": null, "reflectance_percent": {"450 nm": 58, "550 nm": 61, "633 nm": 63, "650 nm": 63}, "permittivity_at_633_nm": {"ε1": -7.7, "ε2": 22}, "interband_ε2": {"0.5 eV": 77, "0.75 eV": 55, "1 eV": 41, "1.25 eV": 35, "1.5 eV": 29, "2 eV": 21, "3 eV": 11, "5 eV": 5.4}, "plasmonic_quality_−ε1/ε2_at_633_nm": 0.35, "colour_CIELAB": {"L*": 82, "a*": 0, "b*": 3, "C*": 3}, "sunlight_absorbed_by_an_opaque_piece_percent": 36, "daylight_through_a_10_nm_film_percent": 23, "width_of_hyperbolic_range_eV": 0.0, "absorption_of_a_small_sphere_in_water_um2_per_um3": {"400 to 700 nm": 17, "700 to 1350 nm": 4.5}, "mean_interband_ε2_from_800_to_2500_nm": 45}, "ground_state": {"method": "r²SCAN", "program": "dft", "energy_above_hull_meV_per_atom": 58, "magnetic_order": "none"}, "notes_on_the_results": {"notes": ["The free electrons' plasma energy is 3.74 eV (4.1 at 21° from c, 4.0 at 41° from a and 2.9 along b). The plasmon is given for light polarised in the direction in which the crystal conducts best. That polarisation's ε₁ first rises through zero at 6.87 eV, but with an ε₂ of 3.0 that is too damped to count as a plasmon. With such a loss a zero counts only if its width is under a fifth of its energy, and this one's width is 3.70 eV. That polarisation has no plasmon up to 24 eV.", "For light polarised in the direction in which the crystal conducts best, the ε₂ of the transitions between bands is already over 1 at 0.3 eV, the lowest energy that is looked at, so no onset is given.", "At 633 nm, depending on the polarisation, the reflectance runs from 61 to 64%, a contrast of 2 points by the unrounded values.", "The absorption of a small sphere of it in water has no strong, clear peak between 0.5 and 5 eV, but rises to 82 μm² per μm³ by 5 eV. The sphere's plasmon needs ε₁ near −3.5 and a small ε₂.", "From 6.84 eV to 7.22 eV, ε₁ is negative for one polarisation and positive for another. But to count as hyperbolic it has to be larger in size than ε₂ in both, and no such range is 0.05 eV wide. Within that stretch it comes nearest at 7.08 eV, where ε is −0.26 + 2.7i perpendicular to the bc plane and 0.28 + 3.0i along c."]}, "run_times": {"this_property": ["r²SCAN single point with independent-particle optics (11 atoms, 384 k-points, 184 bands, k·p interpolation between the k-points): 92 s on 16 vCPUs (AMD EPYC)."]}}